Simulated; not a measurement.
{"formula": "AcZnGeI", "space_group": "R-3m", "property": "relaxed structure and formation energy", "method": {"name": "r²SCAN+rVV10", "program": "dft", "known_error": "On layered crystals in our tests, it missed measured formation enthalpies by 0.08 eV per atom and volumes by 1.9% on average."}, "notes": ["A learned potential took the relaxation's first steps, and DFT finished it. No distortion of lower symmetry was looked for, except any that an order of spins or orbitals brings, so the crystal may be unstable against one.", "The values with spin–orbit coupling rest on a further run, with no atom moved. All the others leave it out.", "The hull is built from a list of measured and predicted phases of these elements, in the same method. Most of those were relaxed by a learned potential and then loosely by DFT, which in a few left the potential's cell as it was.", "Our list of phases has no other structure of this formula, so none was compared.", "Actinium has no stable isotope, so this crystal is radioactive."], "caution": "Some of these results are doubtful; see the notes after them.", "values": {"formation_energy_eV_per_atom": -0.951, "energy_above_hull_meV_per_atom": 69, "cohesive_energy_eV_per_atom": 3.71, "band_gap_eV": 0.59, "gap_is_direct": false, "least_direct_gap_eV": 0.61, "density_g_per_cm3": 6.58, "volume_Å3_per_atom": 31.03, "magnetic_order": "none", "formation_energy_with_spin_orbit_eV_per_atom": -0.944, "band_gap_with_spin_orbit_eV": 0.55, "least_direct_gap_with_spin_orbit_eV": 0.57, "dimensions_of_bonding": 2, "is_polar": false, "nearest_neighbours_Å": {"Zn–Ge": 2.6, "Ac–Ge": 3.1, "Ac–I": 3.4}, "neighbours": {"Ac": "3 Ge at 3.10 Å, 3 I at 3.40 Å and 3 Zn at 3.49 Å", "Zn": "4 Ge (1 at 2.60 and 3 at 2.63 Å), 3 Zn at 3.23 Å and 3 Ac at 3.49 Å", "Ge": "4 Zn (1 at 2.60 and 3 at 2.63 Å) and 3 Ac at 3.10 Å", "I": "3 Ac at 3.40 Å [IAc₃ trigonal pyramid]"}, "lowest_mixture_of_other_formulas": [{"formula": "Ac3Zn4Ge4", "space_group": "Immm", "share_of_atoms": 0.458, "formation_energy_eV_per_atom": -0.648, "structure_is_from": "Alexandria"}, {"formula": "AcI3", "space_group": "P6_3/m", "share_of_atoms": 0.333, "formation_energy_eV_per_atom": -1.845, "structure_is_by_analogy": true}, {"formula": "AcZn2Ge2", "space_group": "P4/nmm", "share_of_atoms": 0.208, "formation_energy_eV_per_atom": -0.516, "structure_is_from": "Alexandria"}], "energy_above_that_mixture_meV_per_atom": 69}, "structure": {"cell": {"a": 4.426, "c": 43.903}, "sites": [["Ac", "6c", 0, 0, 0.0768], ["Zn", "6c", 0, 0, 0.3109], ["Ge", "6c", 0, 0, 0.3701], ["I", "6c", 0, 0, 0.2054]], "relaxed_in": "r²SCAN+rVV10", "before_relaxation": {"source": "a calculated one from the Alexandria database", "space_group": "R-3m", "cell": {"a": 4.478, "c": 45.68}, "sites": [["Ac", "6c", 0, 0, 0.0743], ["Zn", "6c", 0, 0, 0.3111], ["Ge", "6c", 0, 0, 0.3692], ["I", "6c", 0, 0, 0.2102]]}}, "notes_on_the_results": {"notes": ["With a gap as narrow as this crystal's, r²SCAN+rVV10 can put the wrong valley lowest, as it does in Ge.", "Through its 3 I, Ac shares corners with 6 Ac (Ac–I–Ac 81°). That count leaves out Zn and Ge.", "The strongest bonds, judged by their lengths, form layers, and the shortest contact between those is I–I at 4.25 Å.", "The formation energy is relative to fcc Ac, hcp Zn, diamond Ge and solid I₂.", "No moments survive from a start with parallel spins.", "The band gap is indirect, from Γ to the zone-boundary point k = (0, 0, 1.5). At their nearest, the two edges' k-points lie 0.21 Å⁻¹ apart. The least direct gap lies at the zone-boundary point k = (0, 0, 1.5). Here k is in the reciprocal axes of the conventional cell.", "At its size, the gap in r²SCAN+rVV10 is typically 20 to 40% too narrow, by our tests, and can be under half the real one."]}, "run_times": {"relaxation_and_ground_state": ["The learned potential PET-MAD, first guess at the structure, which DFT may not use (8 atoms): 13 s on 4 vCPUs (AMD EPYC).", "r²SCAN+rVV10 single point, 3 runs (8 atoms): from 31 s (64 k-points) to 95 s (200 k-points) on 4 vCPUs (Intel Xeon), summing to 2.8 min.", "r²SCAN+rVV10 relaxation, 2 runs (8 atoms): 52 s (169 k-points, 4 steps) and 94 s (100 k-points, 11 steps) on 16 vCPUs (Intel Xeon).", "r²SCAN+rVV10 single point with band energies, 2 runs (8 atoms, 98 k-points): 26 s (bands at 14 k-points) and 36 s (bands at 59 k-points) on 4 vCPUs (Intel Xeon).", "r²SCAN+rVV10+SOC single point with band energies (8 atoms, 64 k-points, bands at 6 k-points): 43 s on 16 vCPUs (Intel Xeon).", "Together these used 67 vCPU-minutes."]}}